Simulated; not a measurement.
{"film": "amorphous In–Ga oxide (In:Ga = 3:1)", "defect": "one H in an oxygen vacancy", "series": "Single H atoms in oxygen vacancies in amorphous In–Ga oxide (In:Ga = 3:1), from site to site", "method": "Plane-wave PAW DFT in our DFT code, at the one k-point (¼, ¼, ¼) and at the film's own fixed lattice. r²SCAN found the structures, with the middle of a smooth cutoff at 330 eV in the searches and then at 540 eV. HSE06, DD-PBE0 and HISS are single points at those structures, at 510 eV. DD-PBE0 has 1/ε∞ = 0.255 of exact exchange, by the film's calculated ε∞, and HISS is a double range-separated hybrid. An even number of electrons was relaxed without spin, and then tested for a lower magnetic state in r²SCAN, but in the hybrids only at saddles with a narrow gap. \"HSE06, relaxed\" is no single point, but has each structure converged again in HSE06. At each charge DFT relaxed starting structures about the site, and for a full shell that stayed there a learned potential proposed more. The lowest form at the site was taken, which needn't be the lowest in the cell. Where hops were searched, it then settled, step by step, into any lower minimum that it reaches with its electrons kept, either over less than 0.2 eV or, if that minimum is no hop away, by a way no higher than its lowest hop. Values are for the settled form unless they say otherwise. Only forms with the H on metal were searched, and a hydroxyl beside trapped electrons may lie lower. Further electrons count as the defect's if a metal within 4.2 Å of the H has a good share of them, so their trap may be a new bond beside it. Some starts at −1 moved metals or an O by 1 to 3 Å to make room for one, and how fast such a form arises is unknown. The learned potential followed up only the first round of those starts, and only where that gave a new or lower form. A formation energy has the Fermi level at the conduction edge, counts O from ½O₂ and H from ½H₂ at rest, and has Kumagai and Oba's correction for a charge's images. A level (q/q′) is the Fermi level at which those charges tie. Levels are counted from the same method's conduction edge in the perfect cell, with its atoms at rest, so a negative one is in the gap and a positive one in the band. That edge is at Γ, from a 2×2×2 mesh. Electrons that spread over more than a quarter of the atoms are the band's, and give no value. Atoms' shares and charges, lengths and harmonic wavenumbers are r²SCAN's. A free energy adds the ideal gas and three modes for each atom that comes or goes, and no other change in the film's vibrations or edges. To see whether the glass itself had relaxed, each full shell's form was undone, with any missing O put back in the best of up to 25 holes. A form one hop away wasn't, and may include such a gain. It's the end of one of the lowest few hops, and others may end lower. In, Ga and Zn count as bonded to O within 2.65, 2.35 and 2.5 Å, and to H within 2.45, 2.2 and 2.25. A bond to O is broken or made if it passes that by 0.15 Å on both sides. Coordinates are in Å from the O, the vacant site, the H or the middle of two H.", "film's_making": "The film is modelled by 8 cubic, periodic and stoichiometric cells of 180 atoms, with no surface and no hydrogen of their own. A learned potential cooled each from a melt, at 10 K/ps from 1,900 to 700 K, at no pressure. r²SCAN relaxed the cells to zero pressure, though a cube keeps a shear stress of about 1 GPa, and aged them: it put a vacancy (neutral, and +2) or a proton at each O, or a hydride beside each metal atom, relaxed, undid that and relaxed again, and kept any form that was over 0.04 eV lower with no O–O or metal–metal bond. A wider search can still find lower ones. A sputtered or ALD film isn't made so, and its structure may differ.", "known_errors": "At 34 sites r²SCAN's search was repeated with twice the effort and another seed. Of their 60 forms, 49 kept their energy within 0.05 eV. Seven came out lower, by up to 0.4 eV (about 30% of r²SCAN's gap), and four higher, by up to 0.75. Forms in five compositions were relaxed again in cells eight times as large, in r²SCAN at the lower cutoff and with no new search. Some bare vacancies then gave their electrons to the band, and fell by 0.4 to 1.5 eV (30% of r²SCAN's gap or more), so the small cell can hold forms that a film wouldn't. They were all three neutral ones whose filled level lay within 0.3 eV of the conduction edge, three of 13 from there to 0.7, and seven of nine at +1 within 0.6, but none of 13 deeper forms. With electrons kept at the defect, 39 levels moved by 0.05 eV (root mean square; 4% of that gap), and 81 formation energies by 0.06, but 20 others, in which more than five atoms move over 0.5 Å, by 0.18 (15%). At the same structures, 16 r²SCAN levels differed in VASP by 0.04 eV, and 40 formation energies by 0.07 (root mean squares; 3 and 5% of the gap). From each method's conduction edge, 29 levels lay on average 0.57 eV higher in r²SCAN than in the RPA with G₀W₀'s edge, and 0.40 higher in HSE06 (19 and 14% of G₀W₀'s gap). DD-PBE0's and HISS's differed from the RPA's by 2 and 5% of it (root mean squares), though their gaps are 17% wider. Those tests were made before starts that rearrange the film were added at −1. With about twice the starts, that form's energy then stayed within 0.05 eV at 11 of 16 sites, fell at two, by up to 0.7 eV (about half of r²SCAN's gap), and rose at three, by up to 0.5. In cells eight times as large, 20 forms with two electrons trapped beside one H were relaxed again too. Five of the nine whose filled level lay over r²SCAN's conduction edge or within 0.3 eV of it gave them to the band, but none of 11 deeper ones. With their electrons kept, their levels moved by 0.05 eV (root mean square; 3% of r²SCAN's gap). ", "lab_check": "We found no measured thermodynamic level or formation energy of this defect in an amorphous film, so those and their trends with composition are unchecked. In crystalline ZnO, r²SCAN makes H on an O site a shallow donor, as is observed. Five of hydrogen's harmonic wavenumbers in crystalline ZnO and In₂O₃ were 5.3% from measured ones in r²SCAN (root mean square, with the stretches' anharmonicity taken out), which just misses our bar of 5%. This defect's two were 8% low and 5% high. HSE06's gap of amorphous InGaZnO₄ is 21% under measured ones, and DD-PBE0's and HISS's are 8 to 9% over.", "cell": {"atoms": "In54 Ga18 O108", "side_Å": 13.26, "film's_density_g/cm³": 6.51}, "site": "cell 7, site 162 (In3Ga), an O that was chosen at random, apart from its cell's others", "that_O_in_the_perfect_film": {"its_metals_(and_how_many_O_each_has)": "Ga at 1.95 Å (6 O), In at 2.14 Å (6 O), In at 2.26 Å (6 O), In at 2.45 Å (6 O)", "Bader_charge_e": -1.33, "electron's_potential_energy_over_the_mean_at_O_eV": 0.04, "atoms_within_3.5_Å_xyz": "O 0.00 0.00 0.00; Ga 0.01 -0.34 -1.92; In -0.46 -1.67 1.26; In 0.37 1.59 1.57; In 2.31 -0.81 0.00; O 1.25 -1.75 -1.65; In -1.86 2.01 -0.62; O 0.11 2.85 -0.28; O 1.32 1.06 -2.32; O 2.28 0.66 1.70; O -1.42 1.01 -2.38; O -1.71 -1.56 -1.83; O -0.13 -0.22 2.95; O 1.58 -2.03 1.54; O -1.80 1.97 1.50; O -2.58 -1.41 1.41"}, "cell's_gap_eV": {"r²SCAN": 1.27, "HSE06": 2.28, "DD-PBE0": 3.02, "HISS": 3.25, "HSE06, relaxed": 2.34}, "calculated_static_permittivity_in_the_correction": 15.0, "charges": [{"charge": "+1", "starting_structures": "26", "hydrogen_is": "H on metal", "hydrogen": [{"nearest_O_Å": 2.728, "its_metals": "In at 1.86 Å (5 O), In at 2.36 Å (5 O)", "Bader_charge_e": -0.49}], "from_the_chosen_site_Å": 0.18, "film's_change": {"furthest_move": "In by 1.07 Å", "move_over_0.5_Å": "1 In, 1 Ga and 1 O", "bonds_broken": "2 In–O and 1 Ga–O", "bonds_made": "2 In–O"}, "atoms_within_3.5_Å_xyz": "H 0.00 0.00 0.00; In -0.38 -1.54 0.98; In 0.52 1.68 1.57; Ga 0.54 -0.10 -2.57; In 2.57 -0.83 -0.07; O 1.45 -1.49 -1.76; In -1.69 2.02 -0.75; O 0.32 2.70 -0.39; O 0.02 -0.19 2.78; O -1.07 0.98 -2.44; O 2.39 0.68 1.50; O -1.62 1.97 1.39; O 1.63 -2.02 1.34; O -1.76 -1.62 -1.81; O -2.48 -1.38 1.33; O 1.66 1.36 -2.72", "H's_wavenumbers_cm⁻¹": [1347, 738, 638], "formation_energy_eV": {"r²SCAN": 2.98, "HSE06": 3.0, "DD-PBE0": 3.33, "HISS": 3.73, "HSE06, relaxed": 3.02}, "of_which_the_images'_correction_in_r²SCAN_eV": 0.07, "to_add_for_a_free_energy_eV": {"for its H, against 0.05 bar of H₂": {"100 °C": 0.28}, "note": "Those two gases can't be in equilibrium together. In H₂, water sets a far lower potential for O, which wasn't calculated."}}, {"charge": "0", "starting_structures": "4, of which 3 gave electrons to the conduction band", "hydrogen_is": "H on metal", "hydrogen": [{"nearest_O_Å": 2.392, "its_metals": "In at 1.77 Å (4 O)", "Bader_charge_e": -0.43}], "trapped_electrons": {"of_the_highest_filled_level": "Ga with 3 O has 27% (and gains 0.51 e), In with 5 O has 14% (and gains 0.19 e)", "closest_of_those_metals": "Ga–In at 3.09 Å, against 3.03 in the perfect film"}, "from_the_chosen_site_Å": 0.06, "film's_change": {"furthest_move": "O by 2.62 Å", "move_over_0.5_Å": "5 O, 3 In and 2 Ga", "bonds_broken": "9 In–O and 3 Ga–O", "bonds_made": "6 In–O and 1 Ga–O"}, "trapped_electrons'_Kohn–Sham_level_eV": {"r²SCAN": -0.32, "HSE06": -0.83, "DD-PBE0": -1.53, "HISS": -1.48, "HSE06, relaxed": -0.83}, "formation_energy_eV": {"r²SCAN": 6.25, "HSE06": 6.22, "DD-PBE0": 6.24, "HISS": 6.75, "HSE06, relaxed": 6.17}}, {"charge": "−1", "starting_structures": "111, of which 94 gave electrons to the conduction band, 4 trapped their charge elsewhere in the film and 1 went to another place or bonding", "hydrogen_is": "H on metal", "hydrogen": [{"nearest_O_Å": 2.355, "its_metals": "In at 1.75 Å (4 O), In at 2.32 Å (5 O)", "Bader_charge_e": -0.42}], "trapped_electrons": {"of_the_highest_filled_level": "Ga with 3 O has 24% (and gains 0.79 e), In with 5 O has 15% (and gains 0.38 e)", "closest_of_those_metals": "Ga–In at 2.67 Å, against 3.03 in the perfect film"}, "from_the_chosen_site_Å": 0.13, "film's_change": {"furthest_move": "O by 2.77 Å", "move_over_0.5_Å": "5 O, 2 Ga and 5 In", "bonds_broken": "10 In–O and 3 Ga–O", "bonds_made": "7 In–O and 1 Ga–O"}, "atoms_within_3.5_Å_xyz": "H 0.00 0.00 0.00; In -0.68 -1.55 0.46; In 0.46 1.53 1.68; O 0.66 2.23 -0.37; In 2.37 -1.03 -0.01; In -1.40 2.10 -0.85; O 1.33 -1.60 -1.78; O -1.02 0.77 -2.45; O -1.70 1.80 1.26; O 1.22 -2.21 1.32; O 2.31 0.38 1.67; O -0.10 -0.20 2.90; Ga 0.74 -0.20 -2.93; O -1.90 -1.80 -1.53; O -2.54 -1.58 1.44", "H's_wavenumbers_cm⁻¹": [1709, 738, 608], "trapped_electrons'_Kohn–Sham_level_eV": {"r²SCAN": -0.33, "HSE06": -0.88, "DD-PBE0": -1.58, "HISS": -1.46, "HSE06, relaxed": -1.01}, "formation_energy_eV": {"r²SCAN": 6.33, "HSE06": 6.06, "DD-PBE0": 5.75, "HISS": 6.18, "HSE06, relaxed": 5.98}, "of_which_the_images'_correction_in_r²SCAN_eV": 0.09, "to_add_for_a_free_energy_eV": {"note": "Those two gases can't be in equilibrium together. In H₂, water sets a far lower potential for O, which wasn't calculated."}}], "level_(+1/−1)_from_the_conduction_edge_eV": {"r²SCAN": 1.67, "HSE06": 1.53, "DD-PBE0": 1.21, "HISS": 1.23, "HSE06, relaxed": 1.48}, "stable_charge_at_the_conduction_edge,_before_any_hop": {"r²SCAN": "+1", "HSE06": "+1", "DD-PBE0": "+1", "HISS": "+1", "HSE06, relaxed": "+1"}, "those_methods_agree_on_it": true, "formation_energy_of_this_site's_vacancy_with_no_H,_before_any_settling_elsewhere,_by_charge_eV": {"+2": {"r²SCAN": 3.0, "HSE06": 3.14, "DD-PBE0": 3.81, "HISS": 4.32, "HSE06, relaxed": 3.19}, "0": {"r²SCAN": 3.69, "HSE06": 3.55, "DD-PBE0": 3.61, "HISS": 4.2, "HSE06, relaxed": 3.49}}, "energy_of_filling_it_from_H₂,_for_each_H,_with_electrons_at_the_conduction_edge_eV": {"from charge 0 to +1": {"r²SCAN": -0.71, "HSE06": -0.55, "DD-PBE0": -0.27, "HISS": -0.47, "HSE06, relaxed": -0.47}, "from charge +2 to +1": {"r²SCAN": -0.01, "HSE06": -0.14, "DD-PBE0": -0.48, "HISS": -0.59, "HSE06, relaxed": -0.17}}, "notes": ["At charge +1, the film doesn't go back once the defect is undone, but in r²SCAN stays 0.06 eV over where it began.", "At charge 0, in r²SCAN, the highest filled level lies over the conduction edge or within 0.6 eV of it, so in a larger cell the band may take its electrons.", "At charge −1, a start whose charge was trapped further off, and so doesn't count as this defect's, lay 0.3 eV lower in the search.", "At charge −1, a start in which the vacancy or its H went to another place or bonding lay 0.1 eV lower in the search.", "At charge −1, the film doesn't go back once the defect is undone, but in r²SCAN stays 0.51 eV over where it began."], "note_on_the_runs": "A run of rough relaxations has up to four, with the time of all and the steps of the longest.", "run_times": ["rough r²SCAN relaxations of a search, in our DFT code, 13 runs (180 atoms): 41 to 517 s each on 8 vCPUs (AMD EPYC, Intel Xeon).", "relaxations with a learned potential, and not DFT (180 atoms): 7 s on one shared H100.", "rough r²SCAN relaxations of a search, in our DFT code, 51 runs (180 atoms): 116 to 2,415 s each on 4 vCPUs (AMD EPYC, AMD EPYC 9755, Intel Xeon).", "r²SCAN relaxation and single point, in our DFT code, 5 runs (180 atoms): 306 to 806 s each on 8 vCPUs (AMD EPYC, AMD EPYC 9755, Intel Xeon).", "single points in HSE06, DD-PBE0, HISS, with the search for lower states, in our DFT code (180 atoms): 680 s on 16 vCPUs (AMD EPYC).", "HSE06 relaxation and single point, in our DFT code, 3 runs (180 atoms): 24 to 64 s each on one H100.", "r²SCAN force constants by finite differences, in our DFT code, 3 runs (180 atoms): 230 to 584 s each on 8 vCPUs (AMD EPYC, AMD EPYC 9755, Intel Xeon).", "single points in HSE06, DD-PBE0, HISS, with the search for lower states, in our DFT code, 2 runs (180 atoms): 49 to 174 s each on one H100.", "the molecule O₂ in each method, in our DFT code (2 atoms): 43 s on one H200.", "the molecule H₂ in each method, in our DFT code (2 atoms): 44 s on one H200.", "rough r²SCAN relaxations of a search, in our DFT code (180 atoms): 9 s on one H200.", "r²SCAN relaxation and single point, in our DFT code (180 atoms): 24 s on one H200.", "single points in HSE06, DD-PBE0, HISS, with the search for lower states, in our DFT code (180 atoms): 54 s on one H200.", "HSE06 relaxation and single point, in our DFT code (180 atoms): 24 s on one H200.", "single points in r²SCAN, HSE06, DD-PBE0, HISS, with the search for lower states, in our DFT code (180 atoms): 154 s on one H200.", "single points in HSE06, with the search for lower states, in our DFT code (180 atoms): 47 s on one H200."]}